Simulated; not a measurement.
{"material": "amorphous Ta₁₆Ti₁₂Te₇₂ oxide", "family": "optical oxide films and glasses", "design": {"base": "Te", "second": "Ta", "second_percent": 16, "third": "Ti", "third_percent": 12, "fourth": null, "fourth_percent": 0}, "nominal_atomic_percent": {"O": 67.53, "Ta": 5.19, "Te": 23.38, "Ti": 3.9}, "method": "The learned potential PET-MAD-S 1.6 cooled 6 melts of about 100 atoms (starting temperature 2900 to 3200 K) at 64 to 70 K/ps, with its pressure corrected to DFT's, to 45% of their starting temperature, and then to 300 K in a few ps. r²SCAN+rVV10 then relaxed each glass's atoms and volume at 0 K. Springs kept the hot anions from pairing. So fast a quench leaves more disorder than a real glass has, and the composition may really crystallise or unmix. VASP then calculated the cells in r²SCAN+rVV10 at one k-point, without spin. A cell counts as relaxed if no force is over 0.15 eV/Å. A learned potential proposes how the ions follow a strain or a field, and directions in which it slides are pinned. That can leave one cell's modulus a fifth too high. The moduli are Voigt's averages, an upper bound. Neighbours are counted within 1.32 times the cation's usual distance to its three nearest anions, and their means are over the cations. The mean bond length averages each kind of bond's median. The formation energy is from the elements' crystals and molecules, whose runs had their own cutoff and k-meshes, with no correction. The electrons' responses are plain r²SCAN's. The spectrum is of independent electrons on a finer mesh, with the empty bands raised by HSE06's shift. Tauc's line is fitted where α is 30,000 to 200,000 per cm, and no gap is given where it ends well below the cells' lowest transitions. The index is at 633 nm, from ε∞ in a finite field, with that spectrum's dispersion.", "check_against_measurements": {"summary": "Against measurements on dense films and bulk glasses of oxides and oxynitrides, this method's mean error, and its root-mean-square error in a change, were: density 1% low and 5% (45 cases); Young's modulus 18% low and 21% (29 cases); index 1% high and 3% (34 cases); dielectric constant κ 3% low and 37% (76 cases); Tauc gap 13% low and 23% (31 cases, and 1 with no value). Over amorphous materials of all sorts, they were 1% high and 2% for 50 bond lengths, and 1% high and 13% for 53 coordination numbers. No formation energy or thermal conductivity was compared.", "properties": {"density": {"bar": "met", "least_change_taken_as_resolved": "12%"}, "Young's modulus": {"bar": "missed, with an error in a change of 21% (23% among films), against a bar of 11% and 64% for predicting no change", "least_change_taken_as_resolved": "26%"}, "refractive index": {"bar": "missed, with an error in a change of 4.1% among films, against a bar of 3.5% and 19% for predicting no change", "least_change_taken_as_resolved": "7%"}, "dielectric constant κ": {"bar": "missed, with an error in a change of 37% (45% among films), against a bar of 15% and 90% for predicting no change", "least_change_taken_as_resolved": "57%"}, "Tauc gap": {"bar": "missed, with an error in a change of 23%, against a bar of 9% and 39% for predicting no change", "least_change_taken_as_resolved": "26%"}, "mean bond length": {"bar": "missed, with an error in a change of 2.7% among films, against a bar of 2% and 22% for predicting no change", "least_change_taken_as_resolved": "4%"}, "mean coordination number": {"bar": "missed, with an error in a change of 13% (15% among films), against a bar of 10% and 69% for predicting no change", "least_change_taken_as_resolved": "17%"}}}, "density_g_per_cm3": {"mean": 5.785, "standard_error": 0.025, "cells": 6}, "youngs_modulus_gpa": {"mean": 59.255, "standard_error": 0.724, "cells": 6}, "refractive_index": {"mean": 2.218, "standard_error": 0.011, "cells": 3}, "static_dielectric_constant": {"mean": 26.89, "standard_error": 0.897, "cells": 3}, "tauc_gap_ev": {"mean": 3.616, "standard_error": 0.047, "cells": 3}, "mean_coordination": {"mean": 4.559, "standard_error": 0.033, "cells": 6}, "mean_bond_length_angstrom": {"mean": 1.966, "standard_error": 0.004, "cells": 6}, "formation_energy_ev_per_atom": {"mean": -1.699, "standard_error": 0.02, "cells": 6}, "reuss_lower_bound_on_youngs_modulus_gpa": 53.404, "neighbours": {"O": {"Ta": {"number": 0.478, "median_distance_angstrom": 1.991}, "Te": {"number": 1.392, "median_distance_angstrom": 1.962}, "Ti": {"number": 0.32, "median_distance_angstrom": 1.947}}, "Ta": {"O": {"number": 6.062, "median_distance_angstrom": 1.991}}, "Te": {"O": {"number": 4.036, "median_distance_angstrom": 1.962}}, "Ti": {"O": {"number": 5.652, "median_distance_angstrom": 1.947}}}, "spectrum": {"note": "Near and below the gap it includes the defect states that so fast a quench leaves.", "photon_energy_ev": [2.6, 3.1, 3.6, 4.1, 4.6, 5.1, 5.6, 6.1, 6.6], "epsilon_2": [0.0, 0.0, 0.013, 0.631, 1.962, 3.451, 4.726, 5.626, 5.984]}, "notes_on_the_results": {"remarks": ["Cell 3 gave no response to a field. The electrons didn't reach self-consistency.", "HSE06's highest filled and lowest empty levels at Γ, which may be a defect's, lie 3.65, 3.66, 3.77, 3.79 eV apart in the cells. It puts the six levels on each side of the gap 0.97 eV further apart, on average, than r²SCAN does.", "Tauc's line is fitted to the cells' mean r²SCAN spectrum of independent electrons, raised by that much, where α is 30,000 to 200,000 cm⁻¹. α first reaches 10,000 cm⁻¹ at 3.90 eV and 100,000 cm⁻¹ at 4.35 eV.", "The cells' own indices are 2.200, 2.216, 2.238, and those cells' mean density is 5.734 g/cm³."]}, "run_times": ["melt and quench on the learned potential PET-MAD-S 1.6 (with VASP's single points, to correct its pressure), 6 runs (98 to 102 atoms): 6,769 to 11,610 s each on 4 vCPUs (AMD EPYC).", "r²SCAN+rVV10 relaxation in VASP, 6 runs (98 to 102 atoms): 432 to 1,337 s each on 16 vCPUs (AMD EPYC, Intel Xeon).", "r²SCAN response to a field in VASP, 3 runs (98 to 102 atoms): 1,851 to 3,119 s each on 16 vCPUs (AMD EPYC, Intel Xeon).", "r²SCAN+rVV10 force constants in VASP, 3 runs (98 to 102 atoms): 459 to 730 s each on 16 vCPUs (AMD EPYC, Intel Xeon).", "r²SCAN+rVV10 elastic constants in VASP, 6 runs (98 to 102 atoms): 709 to 1,509 s each on 16 vCPUs (AMD EPYC).", "HSE06 levels in VASP, 4 runs (98 to 102 atoms): 252 to 368 s each on 16 vCPUs (AMD EPYC, Intel Xeon).", "r²SCAN optical spectrum in VASP, 4 runs (98 to 102 atoms): 421 to 833 s each on 16 vCPUs (AMD EPYC, Intel Xeon).", "r²SCAN response to a field in VASP, with no result: 3,905 s on 16 vCPUs (Intel Xeon)."]}